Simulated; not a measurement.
{"formula": "BaYCuTe3", "space_group": "Cmcm", "property": "refractive index and optical absorption", "method": {"name": "r²SCAN+rVV10 by independent particles, moved to HSE06's gap, without excitons, local fields, phonons or spin–orbit coupling", "program": "dft", "known_error": "In our tests on 54 crystals with direct gaps over 1.2 eV, it missed the refractive index measured below the gap by 3% on average, while Abbe numbers were about a quarter too high, and absorption near the edge was often only half the measured."}, "notes": ["If p, d or f levels of Te form a band edge, spin–orbit coupling mixes them, which can brighten a weak or forbidden transition, though not one that parity forbids, and can shrink the spread between polarisations.", "The onsets share the error of HSE06's gap. In our tests on 80 compounds of Cu or Ag, HSE06 missed the measured gap by 0.35 eV on average, and was usually too narrow.", "Coordinates of k are in the reciprocal axes of the conventional cell.", "The remaining notes are on the crystal's structure and ground state.", "r²SCAN+rVV10 puts Cu's and Ag's filled d levels too high, so such a compound's gap is typically 0.6 to 1.1 eV too narrow, and can close.", "With spin–orbit coupling a gap in r²SCAN+rVV10 is usually too narrow, so it needn't be nearer the real one than the gap without."], "caution": "Some of these results are doubtful; see the notes after them.", "values": {"refractive_index_at_long_wavelengths": 2.82, "electronic_permittivity": 7.98, "refractive_index_at_589_nm": 3.24, "refractive_index_at_589_nm_by_polarisation": {"along a": 3.26, "along b": 3.18, "along c": 3.28}, "birefringence_at_long_wavelengths": 0.093, "birefringence_at_589_nm": 0.098, "abbe_number": null, "onset_of_direct_absorption_at_1_per_μm_eV": 1.9, "onset_above_band_gap_eV": 0.74, "onset_of_direct_absorption_at_10_per_μm_eV": 2.9, "direct_absorption_at_589_nm_per_μm": 2.5, "efficiency_of_an_ideal_solar_cell_0.5_μm_thick_by_direct_absorption_percent": 15.6}, "structure": {"cell": {"a": 4.41, "b": 14.79, "c": 11.355}, "sites": [["Ba", "4c", 0, 0.2507, 0.25], ["Y", "4a", 0, 0, 0], ["Cu", "4c", 0, 0.5334, 0.25], ["Te", "4c", 0, 0.9306, 0.25], ["Te", "8f", 0, 0.3625, 0.5613]], "relaxed_in": "r²SCAN+rVV10", "starting_structure": "a measured one from the Crystallography Open Database"}, "ground_state": {"method": "r²SCAN+rVV10", "program": "dft", "energy_above_hull_meV_per_atom": 0, "magnetic_order": "none"}, "notes_on_the_results": {"notes": ["Every transition is moved up by 0.41 eV, which makes the least direct gap 1.50 eV, as in HSE06. The band gap in HSE06 is 1.16 eV, and without phonons nothing is absorbed between the two.", "The transition across r²SCAN+rVV10's least direct gap, at the zone-boundary point k = (0, 1, 0), is forbidden or nearly so: its Kane energy 2|p|²/m is under 0.01 eV. The first transition at that point whose mean Kane energy is 1 eV or more lies 1.49 eV higher.", "Direct absorption that is under 1 per μm, but can still matter in a thick piece, begins at the least direct gap of 1.50 eV.", "Some polarisation reaches 1 per μm at 1.62 eV, and at 2.35 eV all of them do, a spread of 0.73 eV. By axis, it is first reached at 1.62 eV along a, 1.89 eV along b and 2.35 eV along c. In between, the strongest absorption falls back to 1.7 per μm, at 1.92 eV.", "Up to 9 eV, the mean ε₂, smoothed, has peaks of 13 at 3.4 eV and 9.3 at 5.3 eV.", "Light of 589 nm lies above the direct gap, so the index there is the real part of a complex one, which we haven't tested and which can change fast with the wavelength. The mean index rises by 0.2722 from 656 to 486 nm, for an Abbe number of 8.2, which doesn't count, since the crystal absorbs at or near those wavelengths.", "Sunlight (AM1.5G) offers 41.9 mA/cm² above the band gap of 1.16 eV, of which a film 500 nm thick on a mirror, with no reflection at its front, absorbs 20.0 by direct transitions. With only the radiative loss of a perfect absorber with that gap, a film's efficiency would be 15.6%. With so indirect a gap a real film also absorbs with a phonon's help, as silicon does, and could be far more efficient.", "Spin–orbit coupling, which is left out, narrows the least direct gap by 0.20 eV, and may move the onsets by as much. The absorption at 589 nm could then be much stronger."]}, "run_times": {"this_property": ["HSE06 single point with band energies (12 atoms, 48 k-points, bands at 1 k-point): 39 s on 16 vCPUs (AMD EPYC).", "HSE06 single point (12 atoms, 48 k-points): 2.5 min on 16 vCPUs (AMD EPYC).", "r²SCAN+rVV10 single point with independent-particle optics, 2 runs (12 atoms, 96 k-points): 34 s (1 k-point for the optics, 40 empty bands) and 7.3 min (85 empty bands) on 4 vCPUs (AMD EPYC).", "Together these used 81 vCPU-minutes."]}}